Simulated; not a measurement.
{"formula": "CO2", "space_group": "P4_2/mnm", "property": "spin–orbit splittings at the band edges", "method": {"name": "r²SCAN with spin–orbit coupling", "program": "dft", "known_error": "In our tests on 11 semiconductors with no atom heavier than tellurium, r²SCAN's split-off energies were typically 5% under the measured ones (in Carrier and Wei, arXiv:cond-mat/0403409), while its gaps are usually too narrow, and its spin splittings have had only one test against measurement (Sakano et al., arXiv:1205.3005)."}, "notes": ["The bands, and so the gap, were made self-consistent with spin–orbit coupling, with no atom moved.", "The crystal has an inversion, which with time reversal keeps every level twofold, so no band's spins are split.", "The remaining notes are on the crystal's structure and ground state.", "In a crystal of molecules, the gap in r²SCAN+rVV10 was typically 35 to 45% narrower than by G₀W₀ in our tests."], "caution": "The crystal's structure or ground state is in some doubt; see the notes after the results.", "values": {"r²SCAN_gap_without_the_coupling_eV": 7.28, "r²SCAN_gap_with_the_coupling_eV": 7.28, "valence_top_at": "A", "conduction_bottom_at": "Γ", "valence_spin_splitting_meV": 0, "valence_spin_splitting_coefficient_α_eV_Å": 0, "conduction_spin_splitting_meV": 0, "conduction_spin_splitting_coefficient_α_eV_Å": 0}, "structure": {"cell": {"a": 4.193, "c": 4.604}, "sites": [["C", "2a", 0, 0, 0], ["O", "4f", 0.1957, 0.1957, 0]], "relaxed_in": "r²SCAN+rVV10", "starting_structure": "a calculated one from the Materials Project"}, "ground_state": {"method": "r²SCAN+rVV10", "program": "dft", "energy_above_hull_meV_per_atom": 9, "magnetic_order": "none"}, "notes_on_the_results": {"notes": ["Without the coupling, neither edge is a threefold level that lies clear of the other bands, so no split-off energy is given.", "The remaining notes are on the crystal's structure and ground state.", "The crystal lies 9 meV per atom above another structure of this formula, a measured one (COD 9007643) in space group Pa-3."]}, "run_times": {"this_property": ["r²SCAN single point, 2 runs (6 atoms): 2 s (108 k-points) and 3 s (490 k-points) on 4 vCPUs.", "r²SCAN single point with band energies, 2 runs (6 atoms, 108 k-points): 3 s (bands at 13 k-points) and 6 s (bands at 88 k-points) on 4 vCPUs.", "r²SCAN+SOC single point with band energies (6 atoms, 108 k-points, with a search for the band edges over many further k-points): 4 s on 16 vCPUs (Intel Xeon).", "Together these used 2.0 vCPU-minutes."]}}